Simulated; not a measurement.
{"formula": "GdFeSi", "space_group": "P4/nmm", "property": "optical response and colour of a metal", "method": {"name": "r²SCAN", "program": "dft", "known_error": "In our tests on 21 metals, its reflectance near 633 nm missed the measured one by 4 percentage points in the median, but by 19 to 28 in copper, TiN and AuAl₂, and in an earlier test by 38 in VN."}, "notes": ["The spectrum is that of independent particles, without local fields or spin–orbit coupling. The free electrons' damping isn't calculated, but taken as 0.1 eV. The transitions between bands are smeared by 0.1 eV, and their lifetimes, which would smooth peaks and dips, are left out.", "A reflectance is a flat surface's at normal incidence, and the colour is that of its mirror reflection in daylight. They and ε are means over polarisations. The film is free-standing and has that mean ε, and the sunlight is AM1.5G. The sphere is far smaller than the wavelength, and a value for a range is a mean over photon energy.", "These are the figures of the magnetic order that is given, and can change much with that order. The plasma energy and colour can be far off if the moments are false. r²SCAN misplaces the f levels of Gd, so the transitions from or to them are unreliable.", "The lowest plasmon is taken as the first energy at which ε₁ rises through zero with an ε₂ under 2, or under 5 if that zero is sharp. The strongest peak of energy loss can lie far higher. Over 8 eV ε₁ often grazes zero, so the plasmon can be many eV wide, and another zero could have counted. Its energy hasn't been tested against measurement.", "The remaining notes are on the crystal's structure and ground state.", "r²SCAN puts the magnetic metals Cr, Fe and Co too low in energy beside many of their compounds, so one that has been made can seem unstable, most of all where that element is among its competing phases.", "r²SCAN can give a metal moments that are too large, or that the real one lacks, and can choose the wrong order."], "caution": "The crystal's structure or ground state is in some doubt; see the notes after the results.", "structure": {"origin_choice": 2, "cell": {"a": 3.863, "c": 7.421}, "sites": [["Gd", "2c", 0.25, 0.25, 0.3432], ["Fe", "2a", 0.75, 0.25, 0], ["Si", "2c", 0.25, 0.25, 0.8016]], "relaxed_in": "r²SCAN", "starting_structure": "a calculated one from the Open Quantum Materials Database"}, "values": {"unscreened_plasma_energy_of_free_electrons_eV": 3.27, "least_unscreened_plasma_energy_over_polarisations_eV": 2.34, "polarisation_of_plasmon_and_onset": "across c", "lowest_plasmon_eV": 15.9, "interband_onset_eV": null, "reflectance_percent": {"450 nm": 42, "550 nm": 46, "633 nm": 48, "650 nm": 48}, "permittivity_at_633_nm": {"ε1": 2.6, "ε2": 15}, "interband_ε2": {"0.5 eV": 25, "0.75 eV": 25, "1 eV": 27, "1.25 eV": 24, "1.5 eV": 22, "2 eV": 15, "3 eV": 12, "5 eV": 7.7}, "colour_CIELAB": {"L*": 73, "a*": 1, "b*": 3, "C*": 4}, "sunlight_absorbed_by_an_opaque_piece_percent": 50, "daylight_through_a_10_nm_film_percent": 31, "width_of_hyperbolic_range_eV": 0.0, "absorption_of_a_small_sphere_in_water_um2_per_um3": {"400 to 700 nm": 17, "700 to 1350 nm": 5.9}, "mean_interband_ε2_from_800_to_2500_nm": 25}, "ground_state": {"method": "r²SCAN", "program": "dft", "energy_above_hull_meV_per_atom": 44, "magnetic_order": "ferrimagnetic"}, "notes_on_the_results": {"notes": ["The free electrons' plasma energy is 3.27 eV (3.6 across c and 2.3 along c). The plasmon is given for light polarised across c, where the crystal conducts best. That polarisation's ε₁ first rises through zero at 0.73 eV, but with an ε₂ of 28 that is too damped to count as a plasmon. The lowest zero that is sharp, or has little loss, is the plasmon at 15.90 eV.", "Up to 8 eV, the mean ε₂ of the transitions between bands has a local peak of 28 at 1.0 eV. For light polarised across c, the ε₂ of the transitions between bands is already over 1 at 0.3 eV, the lowest energy that is looked at, so no onset is given. A clear window, in which it stays under 1 just above the plasmon, is looked for only where the plasmon lies under 5 eV.", "At 633 nm, by axis, ε is −0.65 + 16i across c and 9.0 + 14i along c. Depending on the polarisation, it reflects 51% across c and 43% along c, a contrast of 8 points.", "The absorption of a small sphere of it in water has no strong, clear peak between 0.5 and 5 eV, but rises to 53 μm² per μm³ by 5 eV. The sphere's plasmon needs ε₁ near −3.5 and a small ε₂.", "From 1.63 eV to 2.05 eV, ε₁ is negative for one polarisation and positive for another, and that is the widest of several such stretches. But to count as hyperbolic it has to be larger in size than ε₂ in both, and no such range is 0.05 eV wide. Within that stretch it comes nearest at 1.88 eV, where ε is −0.81 + 17i across c and 8.2 + 13i along c.", "The remaining notes are on the crystal's structure and ground state.", "Against the structure on which the magnetic orders were first compared, the lowest one's relaxation strains the crystal by up to 3.0% and shifts atoms by up to 0.05 Å."]}, "run_times": {"this_property": ["r²SCAN single point with independent-particle optics (6 atoms, 810 k-points, 67 empty bands, spin-polarised): 14 min on 4 vCPUs (AMD EPYC)."]}}